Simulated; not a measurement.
{"formula": "LaBO3", "space_group": "Cmcm", "property": "spin–orbit splittings at the band edges", "method": {"name": "r²SCAN with spin–orbit coupling", "program": "dft", "known_error": "In our tests on 11 semiconductors with no atom heavier than tellurium, r²SCAN's split-off energies were typically 5% under the measured ones (in Carrier and Wei, arXiv:cond-mat/0403409), while its gaps are usually too narrow, and its spin splittings have had only one test against measurement (Sakano et al., arXiv:1205.3005)."}, "notes": ["The bands, and so the gap, were made self-consistent with spin–orbit coupling, with no atom moved.", "The crystal has an inversion, which with time reversal keeps every level twofold, so no band's spins are split.", "Coordinates of k are in the reciprocal axes of the conventional cell.", "The remaining notes are on the crystal's structure and ground state.", "The gap in r²SCAN is typically 20 to 30% too narrow, by our tests."], "structure": {"cell": {"a": 11.957, "b": 6.905, "c": 9.17}, "sites": [["La", "4a", 0, 0, 0], ["La", "8e", 0.3287, 0, 0], ["B", "4c", 0, 0.4323, 0.25], ["B", "8g", 0.1155, 0.7805, 0.25], ["O", "4c", 0, 0.869, 0.25], ["O", "8f", 0, 0.3244, 0.114], ["O", "8g", 0.1028, 0.5628, 0.25], ["O", "16h", 0.1702, 0.1637, 0.6147]], "relaxed_in": "r²SCAN", "starting_structure": "a calculated one from the Alexandria database"}, "values": {"r²SCAN_gap_without_the_coupling_eV": 5.2, "r²SCAN_gap_with_the_coupling_eV": 5.2, "valence_top_at": "zone-boundary point k = (1, 0, 0)", "conduction_bottom_at": "near k = (1, 0.33, 0)", "valence_spin_splitting_meV": 0, "valence_spin_splitting_coefficient_α_eV_Å": 0, "conduction_spin_splitting_meV": 0, "conduction_spin_splitting_coefficient_α_eV_Å": 0}, "ground_state": {"method": "r²SCAN", "program": "dft", "energy_above_hull_meV_per_atom": 27, "magnetic_order": "none"}, "notes_on_the_results": {"notes": ["Without the coupling, neither edge is a threefold level that lies clear of the other bands, so no split-off energy is given.", "The remaining notes are on the crystal's structure and ground state.", "The crystal lies 27 meV per atom above another structure of this formula, a measured one (COD 2208746) in space group Pnma."]}, "run_times": {"this_property": ["r²SCAN+SOC single point with band energies (30 atoms, 36 k-points, with a search for the band edges over many further k-points): 30 s on 16 vCPUs (AMD EPYC)."]}}